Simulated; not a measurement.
{"fragment": "CH3OH", "formula": "CH4O", "covered_by": "Cl*, 6 in the cell, or 5.9 a nm²", "face": "Ru(0001)", "about": "Part of a network of reactions for the thermal atomic layer deposition of Ru on itself. The slab was cut from the crystal at rev-vdW-DF2's lattice (a = 2.711, c = 4.276 Å), and is 6.4 Å thick, with its lowest 50% of atoms held. In rev-vdW-DF2's tests of this slab with Cl, CO and an adatom, a finer k-mesh than the energies' moved an energy of adsorption by up to 0.01 eV (0.5%), a wider cell (where the site was the same) by 0.01 eV (0.6%), and more held layers by 0.07 eV (3.3%), where the percentages are of those energies' mean size.", "method": "Plane-wave PAW DFT in our DFT code. rev-vdW-DF2 made the structures and vibrations, from starts that learned potentials proposed, and r²SCAN+rVV10, optB88-vdW and RPBE are single points on those structures. optB88-vdW is close kin to rev-vdW-DF2, so their agreement shows little. RPBE has no dispersion, so it binds large fragments too weakly, to the slab and to each other. A star marks what is adsorbed. Energies are electronic, with no zero-point energy unless they say so. PET-MAD ran with D3 dispersion. The slab is Ru64, with its lowest 32 atoms held, in a cell of 1.02 nm² by 25 Å, with a dipole correction. Its k-mesh is 2×2 shifted for structures and 3×3 shifted for energies, which are extrapolated from a Gaussian smearing of 0.2 eV. Each energy had a search for lower electronic states. rev-vdW-DF2's also tested for a magnet, and the other methods have spin only where it found one. In a bond or a structure the slab's atoms are marked (s) and the layer's (l), and z is from the slab's highest atom under the layer alone. Atoms count as bonded within 1.22 times the sum of their covalent radii plus 0.1 Å, and hollows of different stacking aren't told apart. Wavenumbers are with the slab held still, so by the reduced mass the stretch of a bond to one of its atoms is too low, by up to about half where that atom is much the lighter. The layer is held still too, so the stretch of a heavy atom's bond to one of its light atoms can be several times too low. The layer's copies are spectators, and whatever the equation names is added to them. Every structure has that same count, which stay whole on the slab but are arranged anew, and its energy is taken against the layer alone, as its own search arranged it, which needn't be the lowest way. What is added can squeeze the spectators into the rest of a small cell, which can cost more than on a wide face at this coverage. Only a metal atom that is added, bare or in a complex, may bond to spectators, and not if one of its ligands is their like. Any other bond to one counts as another species, and so as another step. Whether such a layer would form, or last at a process's temperature, isn't tested here.", "the_layer_alone_in_rev-vdW-DF2": {"copies_by_their_bonds": {"Cl to 3 Ru": 4, "Cl to 2 Ru": 2}}, "known_errors": ["Against 9 binding energies of H, O and small molecules on Ru, Rh and Ir, derived from measurements, the mean absolute error was 0.33 eV (29% of the mean size) in rev-vdW-DF2, 0.49 (43%) in r²SCAN+rVV10, 0.33 (29%) in optB88-vdW and 0.29 (25%) in RPBE. In rev-vdW-DF2, all of them were too strong. RPBE's error is mostly that of NH₃ and two alkanes, which it binds too weakly or not at all. In rev-vdW-DF2, 7 differences between them of over 0.2 eV (0.61 on average) were 25% off, and 100% had the right sign. So rev-vdW-DF2 missed our pass mark (0.2 eV and 25%, with differences under 50% off and 85% right in sign). Trends between faces are barely tested. No measured case had a halogen, a precursor or a large ligand, or was on Mo or a compound.", "That check is of clean faces. Among spectators only two values were checked, water's binding among O on Ru and CO's barrier to burning among O on Rh (with 0.44 of a layer, against the measured 0.5), and the mean absolute error was 0.18 eV (20% of the mean size) in rev-vdW-DF2, 0.33 (37%) in r²SCAN+rVV10, 0.18 (21%) in optB88-vdW and 0.27 (30%) in RPBE. These are too few for a pass.", "A lower arrangement may exist. A fragment that is no step's reactant has seldom had such a start.", "Of 161 random states and tops on covered faces, a search twice as long from another seed found one lower by over 0.1 eV for 29 (18%), by 1.12 eV at most, and only a higher one for 25. It found one for 1 of the 2 that had none.", "In 14 random cases with no spin in the narrower cells, VASP's r²SCAN+rVV10 gave the saddles' heights over their two ends within 0.008 eV of this program's on average (1.0% of their mean size), and 0.04 eV at worst."], "search": "The learned potential PET-MAD relaxed 72 starts, and then 32 changes to the lowest. Another learned potential relaxed the lowest again. DFT relaxed 5 of the proposed structures.", "reaction": "CH3OH(g) → CH3OH*", "its_energy_eV": {"covered": {"rev-vdW-DF2": -0.9, "r²SCAN+rVV10": -1.07, "optB88-vdW": -1.01, "RPBE": -0.16, "range": "0.91 eV, 116% of their mean size (0.17 eV without RPBE)", "signs": "agree"}, "clean": {"rev-vdW-DF2": -0.76, "r²SCAN+rVV10": -0.92, "optB88-vdW": -0.78, "RPBE": -0.12}}, "rise_from_the_clean_face_eV": {"rev-vdW-DF2": -0.14, "r²SCAN+rVV10": -0.15, "optB88-vdW": -0.22, "RPBE": -0.03, "range": "0.19 eV, 141% of their mean size (0.08 eV without RPBE)", "signs": "too near zero to tell"}, "in_rev-vdW-DF2": {"bonded": "O to 1 Ru", "bonded_on_the_clean_face": "O to 1 Ru", "bonds_to_the_slab_Å": {"O5–Ru(s)": [2.21]}, "own_bonds_Å": {"C1–H2": 1.09, "C1–H3": 1.1, "C1–H4": 1.1, "C1–O5": 1.45, "O5–H6": 0.98}, "bader_charge_e": 0.07, "bader_charges_e": {"C1": 0.44, "H2": 0.05, "H3": 0.03, "H4": 0.04, "O5": -1.07, "H6": 0.58}, "work_function_eV": {"the_layer_alone": 5.26, "with_it": 4.75}, "wavenumbers_cm-1": "90 119 141 163 185 282 513 970 1074 1129 1329 1414 1432 1445 2949 3025 3062 3471", "to_the_nearest_spectators_Å": ["H6–Cl(l) 2.38", "H4–Cl(l) 2.84", "H2–Cl(l) 3.04"], "structure_Å": "C1 0.00 0.00 3.23; H2 -0.69 0.81 2.99; H3 0.46 0.18 4.22; H4 -0.53 -0.96 3.22; O5 1.04 0.02 2.23; H6 1.72 -0.66 2.44; Ru(s) 0.83 0.06 0.03; Cl(l) 3.49 -2.22 2.09; Cl(l) -1.18 -3.47 2.06; Cl(l) 0.30 3.53 2.05"}, "run_times": ["a search for a fragment's layers with the learned potential PET-MAD (77 atoms): 969 s on 16 vCPUs (AMD EPYC).", "anneals by molecular dynamics, and relaxations with a learned potential, and not DFT (70 atoms): 92 s on one shared H100.", "relaxations with a learned potential, and not DFT, 2 runs (70 to 76 atoms): 1 to 2 s each on one shared H100.", "rev-vdW-DF2 relaxation of a slab in our DFT code, 9 runs (70 to 76 atoms): 33 to 392 s each on 16 vCPUs (AMD EPYC, Intel Xeon).", "rev-vdW-DF2 single point on a slab in our DFT code, with a search for lower electronic states, 4 runs (70 to 76 atoms): 27 to 429 s each on 16 vCPUs (AMD EPYC, Intel Xeon).", "a search for a fragment's poses with the learned potential PET-MAD (70 atoms): 134 s on 16 vCPUs (AMD EPYC).", "a search for a fragment's poses among spectators with the learned potential PET-MAD (76 atoms): 350 s on 16 vCPUs (Intel Xeon).", "r²SCAN+rVV10 single point on a slab in our DFT code, with a search for lower electronic states, 2 runs (70 to 76 atoms): 141 to 157 s each on 16 vCPUs (AMD EPYC).", "optB88-vdW single point on a slab in our DFT code, with a search for lower electronic states, 2 runs (70 to 76 atoms): 41 to 66 s each on 16 vCPUs (AMD EPYC).", "RPBE single point on a slab in our DFT code, with a search for lower electronic states, 2 runs (70 to 76 atoms): 38 to 55 s each on 16 vCPUs (AMD EPYC).", "rev-vdW-DF2 force constants of an adsorbate by finite differences in our DFT code (76 atoms): 2,895 s on 16 vCPUs (Intel Xeon)."]}